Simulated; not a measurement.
{"formula": "Rb2Pt(CN)4", "space_group": "Imma", "property": "spin–orbit splittings at the band edges", "method": {"name": "r²SCAN with spin–orbit coupling", "program": "dft", "known_error": "In our tests on 11 semiconductors with no atom heavier than tellurium, r²SCAN's split-off energies were typically 5% under the measured ones (in Carrier and Wei, arXiv:cond-mat/0403409), while its gaps are usually too narrow, and its spin splittings have had only one test against measurement (Sakano et al., arXiv:1205.3005)."}, "notes": ["The bands, and so the gap, were made self-consistent with spin–orbit coupling, with no atom moved.", "The crystal has an inversion, which with time reversal keeps every level twofold, so no band's spins are split.", "Coordinates of k are in the reciprocal axes of the conventional cell.", "The remaining notes are on the crystal's structure and ground state.", "The gap in r²SCAN is typically 20 to 30% too narrow, by our tests.", "With spin–orbit coupling a gap in r²SCAN is usually too narrow, so it needn't be nearer the real one than the gap without."], "values": {"r²SCAN_gap_without_the_coupling_eV": 2.63, "r²SCAN_gap_with_the_coupling_eV": 2.44, "valence_top_at": "Γ", "conduction_bottom_at": "zone-boundary point k = (0, 0, 1)", "valence_spin_splitting_meV": 0, "valence_spin_splitting_coefficient_α_eV_Å": 0, "conduction_spin_splitting_meV": 0, "conduction_spin_splitting_coefficient_α_eV_Å": 0}, "structure": {"cell": {"a": 7.435, "b": 11.167, "c": 11.184}, "sites": [["Rb", "4a", 0, 0, 0], ["Rb", "4e", 0, 0.25, 0.7221], ["Pt", "4c", 0.25, 0.25, 0.25], ["C", "8g", 0.25, 0.0727, 0.25], ["C", "8i", 0.2373, 0.25, 0.0733], ["N", "8g", 0.25, 0.5315, 0.25], ["N", "8i", 0.2206, 0.25, 0.9699]], "relaxed_in": "r²SCAN", "starting_structure": "a measured one from the Crystallography Open Database"}, "ground_state": {"method": "r²SCAN", "program": "dft", "energy_above_hull_meV_per_atom": 0, "magnetic_order": "none"}, "notes_on_the_results": {"notes": ["Without the coupling, neither edge is a threefold level that lies clear of the other bands, so no split-off energy is given."]}, "run_times": {"this_property": ["r²SCAN+SOC single point with band energies (22 atoms, 3×3×3 k-mesh, with a search for the band edges over many further k-points): 16 s on 16 vCPUs (AMD EPYC)."]}}